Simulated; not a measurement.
{"formula": "InPO4·H2O", "space_group": "P-1", "property": "refractive index and optical absorption", "method": {"name": "r²SCAN by independent particles, moved to HSE06's gap, without excitons, local fields, phonons or spin–orbit coupling", "program": "dft", "known_error": "In our tests on 54 crystals with direct gaps over 1.2 eV, it missed the refractive index measured below the gap by 3% on average, while Abbe numbers were about a quarter too high, and absorption near the edge was often only half the measured."}, "notes": ["The remaining notes are on the crystal's structure and ground state.", "The gap in r²SCAN is typically 20 to 30% too narrow, by our tests."], "structure": {"cell": {"a": 5.452, "b": 5.532, "c": 6.565, "alpha": 97.46, "beta": 94.56, "gamma": 107.35}, "sites": [["In", "2i", 0.1402, 0.232, 0.2203], ["H", "2i", 0.4161, 0.8733, 0.7873], ["H", "2i", 0.407, 0.8533, 0.2529], ["P", "2i", 0.2317, 0.3762, 0.7446], ["O", "2i", 0.0842, 0.2709, 0.5307], ["O", "2i", 0.1391, 0.1605, 0.8816], ["O", "2i", 0.1715, 0.618, 0.8412], ["O", "2i", 0.4232, 0.0366, 0.2646], ["O", "2i", 0.4732, 0.5646, 0.2507]], "relaxed_in": "r²SCAN", "starting_structure": "a calculated one from the Alexandria database"}, "values": {"refractive_index_at_long_wavelengths": 1.65, "electronic_permittivity": 2.73, "refractive_index_at_589_nm": 1.67, "refractive_index_at_589_nm_by_polarisation": {"nearly perpendicular to the ab plane": 1.65, "at 28° from a": 1.67, "at 45° from b": 1.68}, "birefringence_at_long_wavelengths": 0.025, "birefringence_at_589_nm": 0.025, "abbe_number": 68, "onset_of_direct_absorption_at_1_per_μm_eV": 6.39, "onset_above_band_gap_eV": 0.86, "onset_of_direct_absorption_at_10_per_μm_eV": 7.18, "direct_absorption_at_589_nm_per_μm": 0, "efficiency_of_an_ideal_solar_cell_0.5_μm_thick_by_direct_absorption_percent": 0.0}, "ground_state": {"method": "r²SCAN", "program": "dft", "energy_above_hull_meV_per_atom": 0, "magnetic_order": "none"}, "notes_on_the_results": {"notes": ["Every transition is moved up by 1.21 eV, which makes the least direct gap 5.68 eV, as in HSE06. The band gap in HSE06 is 5.53 eV, and without phonons nothing is absorbed between the two.", "The transition across r²SCAN's least direct gap, at Γ, is weak: its Kane energy 2|p|²/m is 0.05 eV, as a mean over polarisations. The first transition at that point whose mean Kane energy is 1 eV or more lies 1.26 eV higher.", "Direct absorption that is under 1 per μm, but can still matter in a thick piece, begins at the least direct gap of 5.68 eV.", "Some polarisation reaches 1 per μm at 6.26 eV, and at 6.50 eV all of them do, a spread of 0.24 eV. The first polarisation lies at 18° from c and the last at 31° from a, 80° apart.", "Up to 13 eV, the mean ε₂, smoothed by 0.1 eV, has peaks of 1.6 at 8.1 eV and 3.2 at 11.5 eV.", "The onsets share the error of HSE06's gap. In our tests on crystals other than halides to which it gave 4 to 6 eV, HSE06 missed 14 measured band gaps by 0.4 eV on average, nearly always too narrow, and 28 edges of absorption by as much, either way."]}, "run_times": {"this_property": ["HSE06 single point with band energies (18 atoms, 36 k-points, bands at 6 k-points): 19 s on 16 vCPUs (Intel Xeon).", "r²SCAN single point with independent-particle optics (18 atoms, 100 k-points, 95 bands, k·p interpolation between the k-points): 21 s on 16 vCPUs (Intel Xeon).", "r²SCAN single point with independent-particle optics (18 atoms, 100 k-points, 1 k-point for the optics, 29 empty bands): 7 s on 16 vCPUs (Intel Xeon).", "Together these used 13 vCPU-minutes."]}}